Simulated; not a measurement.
{"formula": "Rb2ScNpTe4", "space_group": "P2/m", "property": "effective masses", "method": {"name": "r²SCAN+rVV10 without spin–orbit coupling or phonons, as the bare bands' conductivity masses, averaged over each edge's carriers at 300 K", "program": "The DFT code and BoltzTraP2 26.3.1", "known_error": "We have no test on magnets or on f bands, whose masses depend strongly on the functional."}, "notes": ["A carrier's mass is the harmonic mean over directions.", "The distance to the next band is the least at one k-point, among the states within 0.1 eV of the edge.", "The moments are held in their order, which a real crystal may have lost at 300 K. Another order, even of nearly the same energy, can halve or double a heavy mass.", "Values are capped at 50 mₑ. A heavier mass is only rough, and the interpolation's noise can make it far too light.", "In reality an actinide's 5f bands are much changed by spin–orbit coupling and by correlation, which are left out, so the figures for any edge that is made of them are only a rough guide.", "The remaining notes are on the crystal's structure and ground state.", "A partly filled 5f shell has several states in r²SCAN, and a calculation can end in one that is up to 0.1 eV per atom above the lowest, with another gap and another ranking of the magnetic orders.", "The ground state's moments on neptunium are the spins alone, without the orbital moments that spin–orbit coupling brings. The real moments on neptunium, and their order, may be quite different, or they may vanish.", "The ground state's two gaps alone don't show whether spin–orbit coupling has inverted the bands.", "With moments on an open 5f shell, the gap in r²SCAN+rVV10 was typically one to two thirds of HSE06's in our tests, both without spin–orbit coupling, which may narrow them.", "With spin–orbit coupling a gap in r²SCAN+rVV10 is usually too narrow, unless the bands are inverted, so it needn't be nearer the real one than the gap without.", "r²SCAN+rVV10 can choose the wrong magnetic order, or give one to a crystal that really has none."], "caution": "Some of these results are doubtful; see the notes after them.", "structure": {"cell": {"a": 7.727, "b": 4.456, "c": 8.809, "beta": 106.99}, "sites": [["Rb", "1a", 0, 0, 0], ["Rb", "1e", 0.5, 0.5, 0], ["Sc", "1f", 0, 0.5, 0.5], ["Np", "1g", 0.5, 0, 0.5], ["Te", "2m", 0.2168, 0, 0.6951], ["Te", "2n", 0.2501, 0.5, 0.2979]], "relaxed_in": "r²SCAN+rVV10", "starting_structure": "a calculated one from the Alexandria database"}, "values": {"electron_mass_mₑ": 0.66, "electron_masses_by_direction_mₑ": {"along b": 0.35, "at 10° from [101]": 0.88, "at 2° from [10−1]": 1.8}, "electron_density_of_states_mass_mₑ": 1.2, "effective_density_of_conduction_states_at_300_K_per_cm3": 3.1e+19, "distance_to_the_next_conduction_band_of_its_spin_eV": 0.03, "hole_mass_mₑ": 0.68, "hole_masses_by_direction_mₑ": {"along b": 0.24, "at 3° from [101]": 5.8, "at 5° from [10−1]": "over 50"}, "hole_density_of_states_mass_mₑ": 1.7, "effective_density_of_valence_states_at_300_K_per_cm3": 5.7e+19, "distance_to_the_next_valence_band_of_its_spin_eV": 0.21}, "ground_state": {"method": "r²SCAN+rVV10", "program": "dft", "energy_above_hull_meV_per_atom": 18, "magnetic_order": "antiferromagnetic"}, "notes_on_the_results": {"notes": ["Spin–orbit coupling, which is left out, takes much of r²SCAN+rVV10's gap, so the real masses may be far from these, and even several times lighter.", "Holes: 0.24 mₑ along b, 5.79 at 3° from [101] and 71 at 5° from [10−1], with a harmonic mean of 0.68. Their density-of-states mass, with all bands and valleys, is 1.73 mₑ. At the edge's own wavevector, the next band of its spin lies 0.29 eV lower. Among the states within 0.1 eV of the edge, that vertical distance falls to about 0.21 eV.", "The gap of these bands, 0.67 eV, is well under HSE06's, 1.40, so a light band's mass is probably too light.", "The magnetic cell is twice as large as the crystal's primitive cell. That folds the bands, so the next band can be the same one, brought from another wavevector."]}, "run_times": {"this_property": ["r²SCAN+rVV10 single point with band energies, 6 runs (16 atoms, 72 k-points, spin-polarised): from 4.4 min (bands at 33 k-points) to 11 min (bands at 320 k-points) on 16 vCPUs (Intel Xeon), summing to 47 min.", "BoltzTraP2, band interpolation and Boltzmann transport (16 atoms, 12 bands, 731 irreducible k-points): 18 s on 4 vCPUs (Intel Xeon).", "Together these used 13 vCPU-hours."]}}